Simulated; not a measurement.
{"formula": "Ag3Ni2O4", "space_group": "P6_3/mmc", "property": "magnetic moments under pressure", "method": {"name": "r²SCAN+U (U = 2.4 eV on Ni), from cells of slightly less and more volume with the shape and atoms relaxed, at 0 K", "program": "dft", "known_error": "In our tests of r²SCAN on three strongly magnetic metals, the net moment's fall with pressure was within 12% of the measured one in two of them, but three times too small in YFe₂, and in 29 crystals whose d ln m/d ln V was 1 or more, another meta-GGA found no magnetic order in half, and typically differed by a factor of two in the rest."}, "notes": ["The remaining notes are on the crystal's structure and ground state.", "r²SCAN+U can choose the wrong magnetic order, or give one to a crystal that really has none."], "caution": "Some of these results are doubtful; see the notes after them.", "values": {"log_moment_slope_with_log_volume": 0.9, "hydrostatic_bulk_modulus_GPa": 149}, "structure": {"cell": {"a": 2.953, "c": 27.931}, "sites": [["Ag", "2c", "1/3", "2/3", 0.25], ["Ag", "4f", "1/3", "2/3", 0.0405], ["Ni", "4f", "1/3", "2/3", 0.6411], ["O", "4e", 0, 0, 0.1029], ["O", "4f", "1/3", "2/3", 0.1765]], "relaxed_in": "r²SCAN+U (U = 2.4 eV on Ni)", "starting_structure": "a measured one from the Crystallography Open Database"}, "ground_state": {"method": "r²SCAN+U", "program": "dft", "energy_above_hull_meV_per_atom": 20, "magnetic_order": "antiferromagnetic", "kind_of_order_is_decided_in_this_method": false}, "notes_on_the_results": {"notes": ["With 2% less and more volume (steps of 0.02 in ln V), and the shape and atoms relaxed, in the same magnetic order, the pressure changes by +3.12 and −2.82 GPa, which is a bulk modulus of 149 GPa. Each 1% of volume changes a by 0.40% and c by 0.20%.", "The integral of the spin density's size, which is 0.39 μB per atom, changes by −1.78% when squeezed and by +1.81% when stretched, so d ln m/d ln V is 0.90.", "Its elastic constants didn't settle whether the structure is mechanically stable, and these results are for it with its symmetry kept.", "The remaining notes are on the crystal's structure and ground state.", "The magnetic order is undecided, since the lowest states are too close to rank with confidence.", "The crystal comes out as a metal with its U, which suits insulators: a U favours moments, and an order of charges or orbitals that would open a gap can be missed."]}, "run_times": {"this_property": ["r²SCAN+U relaxation in a fixed cell, 5 runs (18 atoms, 578 k-points, spin-polarised): from 57 s (2 steps) to 2.5 min (5 steps) on 16 vCPUs (AMD EPYC), summing to 7.2 min."]}}